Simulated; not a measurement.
{"material": "amorphous Si₇₇C₂₃ at 2.157 g/cm³", "family": "covalent amorphous films", "design": {"base": "Si", "second": "C", "second_percent": 23, "third": null, "third_percent": 0, "fourth": null, "fourth_percent": 0, "packing": 89}, "nominal_atomic_percent": {"C": 23.0, "Si": 77.0}, "method": "One cell of this glass, which learned potentials quenched from the melt and DFT then relaxed. One cell's values scatter about the glass's. Springs hindered gas molecules from forming while it was hot, and where there is Si they also hinder any O from bonding to C or H. The density is an input. So fast a quench leaves far more dangling bonds than a real film has, and the composition may really crystallise or unmix. VASP then calculated the cells in r²SCAN+rVV10 at one k-point, without spin. A cell counts as relaxed if no force is over 0.15 eV/Å. A learned potential proposes how the ions follow a strain or a field, and directions in which it slides are pinned. That can leave one cell's modulus a fifth too high. The moduli are Voigt's averages, an upper bound. Neighbours are counted within 0.4 Å of the sum of their covalent radii but not across four-membered rings, and their means are over the atoms other than hydrogen. The mean bond length averages each kind of bond's median, and leaves out bonds to hydrogen. The formation energy is from the elements' crystals and molecules, whose runs had their own cutoff and k-meshes, with no correction. The electrons' responses are plain r²SCAN's. The spectrum is of independent electrons on a finer mesh, with the empty bands raised by HSE06's shift. The index is at 633 nm, from ε∞ in a finite field, with that spectrum's dispersion. A defect's absorption can pull a cell's index below √ε∞.", "check_against_measurements": {"summary": "Against measurements on deposited films, at their measured densities, this method's mean error, and its root-mean-square error in a change, were: Young's modulus 15% high and 31% (9 cases, and 4 with no value); index 31% high and 76% (10 cases, and 7 with no value); dielectric constant κ 4% low and 23% (13 cases, and 1 with no value). Over amorphous materials of all sorts, they were 1% high and 2% for 50 bond lengths, and 1% high and 13% for 53 coordination numbers. The index did no better than predicting no change. No formation energy or thermal conductivity was compared.", "properties": {"Young's modulus": {"bar": "missed, with an error in a change of 31%, against a bar of 22% and 143% for predicting no change", "least_change_taken_as_resolved": "37%"}, "dielectric constant κ": {"bar": "missed, with an error in a change of 23%, against a bar of 15% and 40% for predicting no change", "least_change_taken_as_resolved": "27%"}, "mean bond length": {"bar": "missed, with an error in a change of 2.7% among films, against a bar of 2% and 22% for predicting no change", "least_change_taken_as_resolved": "4%"}, "mean coordination number": {"bar": "missed, with an error in a change of 13% (15% among films), against a bar of 10% and 69% for predicting no change", "least_change_taken_as_resolved": "17%"}}, "failed": {"refractive index": "an error in a change of 76%, against a bar of 3.5% and 18% for predicting no change"}}, "atoms_in_the_cell": {"C": 23, "Si": 77}, "density_g_per_cm3": 2.157, "youngs_modulus_gpa": 118.483, "mean_coordination": 3.76, "mean_bond_length_angstrom": 2.201, "formation_energy_ev_per_atom": 0.384, "pressure_gpa": -7.418, "bulk_modulus_gpa": 60.32, "shear_modulus_gpa": 50.521, "hse06_gap_between_levels_at_gamma_ev": 0.584, "failures": ["It gave no response to a field. Its ε∞ was very uneven or far too large, as a level in the gap can make it, and is left out."], "structure_from_the_learned_potential": {"cubic_cell_side_angstrom": 12.336, "positions_angstrom": {"C": [[11.435, 9.497, 9.649], [2.833, 3.457, 6.546], [7.711, 2.272, 1.222], [6.134, 0.251, 10.265], [3.761, 5.286, 1.582], [5.695, 3.413, 2.597], [7.013, 3.196, 10.883], [7.876, 5.256, 0.943], [2.141, 4.724, 9.414], [4.966, 3.024, 8.908], [1.124, 1.825, 8.741], [4.42, 2.617, 12.184], [0.163, 11.331, 2.919], [11.582, 9.354, 0.237], [4.188, 6.026, 7.648], [0.012, 4.358, 7.152], [0.484, 1.582, 5.614], [9.515, 11.934, 10.707], [0.092, 12.152, 11.076], [10.133, 2.27, 11.12], [12.004, 8.114, 2.588], [1.919, 9.462, 11.354], [10.428, 0.615, 1.395]], "Si": [[8.983, 7.203, 8.704], [1.061, 2.762, 7.038], [9.42, 2.61, 6.121], [7.119, 5.939, 9.633], [5.437, 2.187, 10.642], [1.954, 0.246, 11.283], [4.008, 3.987, 2.89], [2.57, 0.551, 8.933], [5.007, 6.204, 5.922], [9.282, 6.416, 0.863], [6.817, 4.921, 11.792], [3.642, 1.853, 5.859], [0.018, 7.619, 0.674], [2.264, 2.258, 2.404], [0.016, 4.759, 5.261], [8.178, 1.87, 7.999], [11.945, 10.658, 8.147], [1.788, 0.18, 5.452], [8.744, 0.915, 1.905], [7.434, 3.913, 2.203], [11.401, 0.59, 2.926], [9.856, 1.148, 9.573], [2.171, 7.723, 11.932], [3.11, 10.705, 11.928], [5.731, 2.058, 1.417], [8.015, 9.297, 8.862], [8.522, 4.197, 4.38], [11.014, 6.078, 11.601], [6.507, 0.206, 8.361], [0.185, 10.126, 11.122], [3.399, 7.011, 1.518], [10.703, 10.953, 6.043], [10.793, 0.558, 11.907], [7.714, 11.579, 3.211], [9.664, 8.946, 0.148], [10.281, 7.262, 2.972], [0.837, 5.708, 8.349], [0.442, 2.604, 3.963], [11.251, 7.449, 9.582], [5.603, 12.021, 2.071], [1.919, 11.07, 7.465], [0.28, 10.535, 4.671], [12.09, 0.484, 9.227], [1.217, 3.215, 10.162], [6.981, 10.482, 7.225], [4.531, 8.497, 5.28], [6.858, 3.626, 9.037], [7.78, 0.027, 11.325], [1.063, 8.318, 3.871], [2.514, 2.282, 12.247], [4.936, 6.831, 9.197], [7.387, 6.076, 5.334], [3.353, 4.708, 5.068], [3.585, 10.786, 2.024], [8.405, 10.335, 5.241], [10.553, 4.094, 7.734], [3.338, 8.696, 3.2], [4.599, 1.427, 7.921], [11.144, 3.778, 10.465], [2.533, 7.016, 7.26], [4.432, 4.592, 12.315], [5.336, 9.269, 8.899], [10.999, 0.918, 5.344], [8.119, 9.641, 1.864], [8.24, 8.23, 3.922], [10.347, 5.67, 4.665], [1.678, 6.406, 5.106], [5.259, 10.886, 10.78], [9.668, 10.101, 10.334], [1.978, 12.189, 3.033], [6.69, 10.779, 0.367], [3.145, 5.854, 10.649], [11.881, 9.876, 1.951], [8.318, 2.267, 11.778], [9.26, 5.981, 6.773], [3.436, 9.248, 7.261], [3.602, 4.253, 8.164]]}}, "structure_relaxed_by_dft": {"cubic_cell_side_angstrom": 12.336, "positions_angstrom": {"C": [[11.349, 9.492, 9.585], [2.865, 3.494, 6.541], [7.736, 2.25, 1.206], [6.082, 0.183, 10.216], [3.826, 5.295, 1.624], [5.777, 3.423, 2.612], [6.979, 3.157, 10.859], [7.942, 5.218, 0.899], [2.119, 4.704, 9.456], [4.927, 2.991, 8.906], [1.09, 1.824, 8.752], [4.405, 2.597, 12.202], [0.216, 11.348, 2.883], [11.426, 9.366, 0.221], [4.2, 6.031, 7.715], [0.02, 4.376, 7.155], [0.501, 1.582, 5.615], [9.462, 11.904, 10.643], [0.044, 12.135, 11.034], [10.081, 2.24, 11.049], [12.117, 8.159, 2.568], [1.807, 9.432, 11.507], [10.457, 0.629, 1.35]], "Si": [[8.879, 7.231, 8.685], [1.074, 2.777, 7.046], [9.412, 2.612, 6.103], [7.108, 5.862, 9.592], [5.391, 2.152, 10.635], [1.905, 0.249, 11.323], [4.096, 4.014, 2.95], [2.547, 0.554, 8.99], [5.078, 6.286, 6.02], [9.252, 6.51, 0.881], [6.834, 4.884, 11.742], [3.72, 1.91, 5.767], [12.319, 7.629, 0.65], [2.356, 2.308, 2.477], [0.079, 4.787, 5.26], [8.115, 1.776, 7.918], [11.925, 10.673, 8.11], [1.824, 0.168, 5.49], [8.78, 0.903, 1.887], [7.522, 3.868, 2.203], [11.437, 0.626, 2.889], [9.805, 1.111, 9.501], [2.176, 7.682, 12.019], [3.02, 10.716, 12.043], [5.746, 2.067, 1.402], [7.702, 9.269, 8.702], [8.589, 4.2, 4.349], [10.967, 6.116, 11.525], [6.393, 0.106, 8.247], [0.074, 10.129, 11.107], [3.466, 7.036, 1.624], [10.776, 11.008, 5.991], [10.762, 0.552, 11.849], [7.798, 11.55, 3.151], [9.536, 8.949, 0.044], [10.356, 7.29, 2.972], [0.849, 5.713, 8.369], [0.515, 2.624, 3.961], [11.178, 7.476, 9.517], [5.641, 12.057, 2.097], [1.928, 11.064, 7.53], [0.368, 10.548, 4.654], [12.048, 0.483, 9.186], [1.168, 3.211, 10.192], [6.867, 10.371, 6.801], [4.821, 8.743, 5.591], [6.832, 3.541, 9.006], [7.728, 12.336, 11.267], [1.192, 8.355, 3.908], [2.47, 2.274, 12.306], [4.894, 6.734, 9.339], [7.432, 6.071, 5.325], [3.417, 4.785, 5.087], [3.646, 10.796, 2.088], [8.56, 10.386, 5.136], [10.54, 4.122, 7.706], [3.511, 8.752, 3.316], [4.518, 1.402, 7.892], [11.075, 3.755, 10.389], [2.546, 7.041, 7.35], [4.451, 4.588, 12.33], [5.271, 9.108, 9.263], [11.008, 0.951, 5.309], [8.02, 9.567, 1.811], [8.324, 8.247, 3.914], [10.405, 5.701, 4.673], [1.729, 6.443, 5.165], [5.144, 10.869, 10.886], [9.525, 10.091, 10.173], [2.026, 12.182, 3.066], [6.643, 10.788, 0.36], [3.122, 5.807, 10.714], [11.96, 9.898, 1.889], [8.283, 2.221, 11.743], [9.296, 6.045, 6.769], [3.489, 9.253, 7.482], [3.588, 4.243, 8.194]]}}, "run_times": ["melt and quenches on learned NEPs in LAMMPS, and an anneal on PET-MAD-S 1.6, 6 runs (100 atoms): 2,195 to 5,646 s each on 4 vCPUs (AMD EPYC, Intel Xeon).", "r²SCAN+rVV10 relaxation in VASP, 5 runs (100 atoms): 448 to 640 s each on 16 vCPUs (AMD EPYC).", "r²SCAN response to a field in VASP, with no result, 2 runs: 113 to 133 s each on 16 vCPUs (AMD EPYC).", "r²SCAN+rVV10 elastic constants in VASP, 5 runs (100 atoms): 1,161 to 1,687 s each on 16 vCPUs (AMD EPYC).", "HSE06 levels in VASP, 3 runs (100 atoms): 95 to 170 s each on 16 vCPUs (AMD EPYC).", "r²SCAN optical spectrum in VASP, 3 runs (100 atoms): 310 to 737 s each on 16 vCPUs (AMD EPYC, Intel Xeon).", "r²SCAN response to a field in VASP (100 atoms): 2,941 s on 16 vCPUs (AMD EPYC).", "r²SCAN+rVV10 force constants in VASP (100 atoms): 814 s on 16 vCPUs (AMD EPYC)."]}